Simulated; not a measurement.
{"material": "HfO2 with Ba on 6.25% of the cation sites and W on 6.25% of the cation sites, stress-free", "series": ["Fluorite oxides with 2 Ba on cation sites and 2 W on cation sites, in a cell of 32 formula units, stress-free: the host changes", "HfO2 with 2 X on cation sites and 2 W on cation sites, in a cell of 32 formula units, stress-free: the element X changes", "HfO2 with n Ba on cation sites and n W on cation sites, in a cell of 32 formula units, stress-free: the number n changes"], "method": "Plane-wave PAW DFT in our DFT code, with static nuclei, in a neutral periodic cell of 32 formula units, Hf28Ba2W2O64. Structures were searched with the learned potential PET-MAD, which also proposed the steps, and relaxed on r²SCAN+rVV10's forces at the k-point (¼, ¼, ¼). Values in r²SCAN, PBEsol and LDA are each relaxed again in that functional, on its own lattice, and HSE06's are single points on the r²SCAN+rVV10 structures. Energies, gaps and charges are taken on four k-points that include Γ, after a search for lower electronic states, which also tries spin in the main method, and in the others if the gap is narrow. A gap is between the last filled and the first empty level there, a defect's included. The smooth cutoff is centred at 570 eV, or 510 eV in HSE06. The cell's edges are free and its angles held. The polar phase's long axis is a, its polar and spacer layers alternate along b, and its polar axis is c. Space groups are those of the pure oxides. The starting state was tested for a plateau by relaxing its atoms further, towards 0.001 eV/Å, and then its cell if they moved, and any fall of over 0.5 meV per formula unit was kept. The reversed states and any minimum on a route weren't tested so. The cations are in one fixed quasi-random arrangement. Coordinations are Hoppe's effective ones, with their weighted bond lengths. The dopants' and vacancies' sites aren't searched again in the reversed state, so it can differ in energy. Uniform reversal is a climbing elastic band on which the rows of anions along c are held in step, as is the ions' net shift along a and b. The atoms are otherwise free. A barrier is its top over the starting state. That top wasn't tested for a second unstable direction, so a lower way may lie beside it. The polarisation is half the charge that a reversal moves along c, by Berry phases. Those phases, and the images' and the reversed state's energies, are at (¼, ¼, ¼). The steepest slope is the field along c at which the band's own path would run downhill throughout. Nothing is relaxed in a field, so it only estimates the intrinsic coercive field. Real films switch by nuclei and moving walls, at lower fields. The free path holds no atoms, and its barrier depends on the cell's size. It was searched with PET-MAD, on which its way between the saddles rests. The other methods have only the saddle that is highest in the main one.", "known_errors": ["The checks against measurements give mean differences, for r²SCAN+rVV10 unless another method is named. Our marks were set beforehand. A value's is in brackets, and changes between compositions or stresses have to be within 50% of their size, with 80% going the right way.", "The polarisation by the tetragonal route, against spontaneous ones inferred from Y-doped HfO2 films: 12% off on 3 values (mark 20%). This met our marks.", "That polarisation, against √3 times the remanent one of (111) HfO2 films with Ce, Y or Zr: 2.1 times as large on 5 values (mark 20%); the changes are 46% off; 2 of 2 go the right way. This missed our marks. A remanent value counts only the part of a film that is polar and switches.", "The steepest slope of a uniform reversal's energy against its polarisation, on the route where it's least, against the coercive fields along c of (111) HfO2 films with Ce, Y or Zr: 7.7 times as large on 5 values (mark 50%). This missed our marks. Films switch by nuclei and moving walls.", "Barriers have no measured values. Other dopants weren't checked, nor the effects of vacancies or strain.", "VASP's r²SCAN+rVV10 differs by 4% on 22 barriers (of 74 meV per formula unit on average).", "In undoped crystals, on 24 barriers (of 106 meV per formula unit on average), the differences from the RPA are 5% for r²SCAN+rVV10, 7% for r²SCAN, 5% for PBEsol, 9% for LDA and 12% for HSE06.", "The free path is searched twice, the second time harder, and the lower sound one is kept. ", "Our DFT code warns that the Berry phases' mesh is coarse, but 2×2×4 k-points changed 15 polarisations by 0.3% at most.", "Another quasi-random arrangement of the dopants changed 48 uniform barriers by 11% on average, and 37 meV per formula unit at most."], "doubts": ["Some of these results are doubtful; see the notes after them."], "starting_state": {"r²SCAN+rVV10": {"a_b_c_A": [5.266, 5.078, 5.1], "volume_per_cation_site_A3": 34.09, "by_element": {"Ba": {"coordination": 7.0, "bond_A": 2.498, "bader_charge_e": 1.54}, "Hf": {"coordination": 6.5, "bond_A": 2.13, "bader_charge_e": 2.73}, "W": {"coordination": 6.0, "bond_A": 1.96, "bader_charge_e": 3.12}, "O": {"coordination": 3.1, "bond_A": 2.114, "bader_charge_e": -1.34}}, "mean_anion_shifts_from_fluorite_A": {"tetragonal_along_a": 0.352, "polar_along_c": 0.274, "antipolar_along_c": 0.27}}, "gap_eV": {"r²SCAN+rVV10": 2.68, "HSE06": 3.72}}, "uniform_reversal": {"by the tetragonal structure": {"motion": "The threefold oxygens go back through their fluorite sites, and the same layers end polar.", "barrier_meV_per_formula_unit": {"r²SCAN+rVV10": 25.2, "PBEsol": 25.0, "LDA": 30.7, "HSE06": 15.5}, "HSE06_along_the_band": {"about": "The r²SCAN+rVV10 top is image 4, where the start is 0. HSE06 was run on each inner image whose r²SCAN+rVV10 energy over the start is positive and exceeds 80% of HSE06's at that top, and its highest counts as its top. Its own path wasn't relaxed.", "energy_by_image_meV_per_formula_unit": {"2": 3.3, "3": 11.9, "4": 15.5, "5": 14.1, "6": 8.9, "7": 9.5, "8": 8.0, "9": -1.5}}, "polarisation_uC_per_cm2": {"r²SCAN+rVV10": 49.9, "PBEsol": 49.9, "LDA": 53.2}, "steepest_slope_as_a_field_there_and_back_MV_per_cm": {"r²SCAN+rVV10": [6.1, 6.6], "PBEsol": [6.1, 6.8], "LDA": [8.5, 10.2]}, "reversed_state's_energy_meV_per_formula_unit": {"r²SCAN+rVV10": -15.8, "PBEsol": -14.9, "LDA": -14.6}, "r²SCAN+rVV10": {"band": "It began as a straight one by the undistorted tetragonal structure, since a band by way of the relaxed tetragonal minimum was higher.", "anions'_mean_travel_against_the_cations_A": 0.546, "effective_charge_of_an_anion_over_that_travel_e": -1.95, "images": {"charge_switched_uC_per_cm2": [0.0, 7.2, 14.9, 23.4, 31.4, 42.8, 48.3, 52.5, 59.7, 72.9, 82.9, 91.8, 99.9], "energy_meV_per_formula_unit": [0.0, 4.5, 13.9, 22.8, 25.0, 20.2, 14.7, 17.2, 19.1, 14.1, 1.7, -9.9, -15.8], "largest_force_left_eV_per_A": 0.05}}, "top": {"r²SCAN+rVV10": {"a_b_c_A": [5.305, 5.112, 5.087], "volume_per_cation_site_A3": 34.49, "by_element": {"Ba": {"coordination": 7.7, "bond_A": 2.541, "bader_charge_e": 1.54}, "Hf": {"coordination": 6.2, "bond_A": 2.119, "bader_charge_e": 2.73}, "W": {"coordination": 4.5, "bond_A": 1.86, "bader_charge_e": 3.1}, "O": {"coordination": 2.9, "bond_A": 2.095, "bader_charge_e": -1.34}}, "mean_anion_shifts_from_fluorite_A": {"tetragonal_along_a": 0.323, "polar_along_c": 0.101, "antipolar_along_c": 0.106}}, "gap_eV": {"r²SCAN+rVV10": 3.12, "HSE06": 4.18}}}, "with the layers changing roles": {"motion": "The spacer layers turn polar as the polar ones turn into spacers. Halfway is the Pbcn structure, or the tetragonal one where the antipolar shift vanishes.", "barrier_meV_per_formula_unit": {"r²SCAN+rVV10": 40.4, "HSE06": 13.7}, "HSE06_along_the_band": {"about": "The r²SCAN+rVV10 top is image 8, where the start is 0. HSE06 was run on each inner image whose r²SCAN+rVV10 energy over the start is positive and exceeds 80% of HSE06's at that top, and its highest counts as its top. Its own path wasn't relaxed.", "energy_by_image_meV_per_formula_unit": {"2": 4.3, "3": -0.7, "4": -11.2, "5": -15.5, "6": -17.7, "7": -15.9, "8": 13.7, "9": 13.2, "10": 3.8}}, "another_way": "In r²SCAN+rVV10 this band keeps an antipolar shift halfway, as the Pbcn structure does. A second band to the same state, begun by the tetragonal structure, has a barrier of 29.8 meV per formula unit. So this route's other values aren't for the lowest way to that state.", "polarisation_uC_per_cm2": {"r²SCAN+rVV10": 51.5, "r²SCAN": 45.4, "PBEsol": 51.4, "LDA": 54.7}, "steepest_slope_as_a_field_there_and_back_MV_per_cm": {"r²SCAN+rVV10": [6.1, 9.4], "r²SCAN": [5.7, 7.6]}, "reversed_state's_energy_meV_per_formula_unit": {"r²SCAN+rVV10": -10.5, "r²SCAN": -9.4, "PBEsol": -9.3, "LDA": -8.6}, "no_field": "In PBEsol and LDA the band takes another way, or is too irregular for one.", "antipolar_shift_near_halfway_A": {"r²SCAN+rVV10": 0.33, "r²SCAN": 0.33, "PBEsol": 0.08, "LDA": 0.04}, "r²SCAN+rVV10": {"anions'_mean_travel_against_the_cations_A": 0.559, "effective_charge_of_an_anion_over_that_travel_e": -1.96, "images": {"charge_switched_uC_per_cm2": [0.0, 9.4, 21.7, 34.2, 43.2, 46.0, 48.2, 52.4, 62.8, 73.6, 85.1, 94.8, 102.9], "energy_meV_per_formula_unit": [0.0, 6.5, 22.0, 29.1, 29.2, 29.4, 30.2, 32.8, 40.3, 34.3, 18.1, -1.0, -10.5], "largest_force_left_eV_per_A": 0.08}}, "top": {"r²SCAN+rVV10": {"a_b_c_A": [5.471, 5.056, 5.116], "volume_per_cation_site_A3": 35.39, "by_element": {"Ba": {"coordination": 7.1, "bond_A": 2.528, "bader_charge_e": 1.55}, "Hf": {"coordination": 5.8, "bond_A": 2.095, "bader_charge_e": 2.73}, "W": {"coordination": 5.2, "bond_A": 1.904, "bader_charge_e": 3.13}, "O": {"coordination": 2.7, "bond_A": 2.079, "bader_charge_e": -1.34}}, "mean_anion_shifts_from_fluorite_A": {"tetragonal_along_a": 0.415, "polar_along_c": -0.069, "antipolar_along_c": 0.248}}, "gap_eV": {"r²SCAN+rVV10": 3.02, "HSE06": 4.08}}}, "across the cation planes": {"motion": "The threefold oxygens go on through a plane of cations, by the Pbcm structure. That moves charge the opposite way to the other two routes.", "barrier_meV_per_formula_unit": {"r²SCAN+rVV10": 124.6, "r²SCAN": 139.7, "PBEsol": 125.8, "LDA": 127.6, "HSE06": 149.4}, "polarisation_uC_per_cm2": {"r²SCAN+rVV10": 73.9, "r²SCAN": 78.8, "PBEsol": 73.8, "LDA": 70.2}, "steepest_slope_as_a_field_there_and_back_MV_per_cm": {"r²SCAN+rVV10": [16.2, 13.2], "r²SCAN": [17.3, 13.8], "PBEsol": [16.2, 14.0], "LDA": [16.7, 15.9]}, "reversed_state's_energy_meV_per_formula_unit": {"r²SCAN+rVV10": 1.9, "r²SCAN": -1.4, "PBEsol": 2.0, "LDA": 1.6}, "r²SCAN+rVV10": {"anions'_mean_travel_against_the_cations_A": 0.773, "effective_charge_of_an_anion_over_that_travel_e": -2.03, "images": {"charge_switched_uC_per_cm2": [0.0, 7.6, 16.8, 29.0, 42.7, 58.2, 74.2, 90.9, 105.2, 118.1, 129.0, 138.9, 147.7], "energy_meV_per_formula_unit": [0.0, 9.1, 36.9, 77.0, 104.3, 119.2, 124.3, 114.9, 89.1, 57.0, 26.9, 9.8, 1.9], "largest_force_left_eV_per_A": 0.04}}, "top": {"r²SCAN+rVV10": {"a_b_c_A": [5.272, 4.992, 5.089], "volume_per_cation_site_A3": 33.48, "by_element": {"Ba": {"coordination": 7.1, "bond_A": 2.533, "bader_charge_e": 1.53}, "Hf": {"coordination": 6.3, "bond_A": 2.124, "bader_charge_e": 2.71}, "W": {"coordination": 5.7, "bond_A": 1.919, "bader_charge_e": 3.11}, "O": {"coordination": 2.9, "bond_A": 2.097, "bader_charge_e": -1.33}}, "mean_anion_shifts_from_fluorite_A": {"tetragonal_along_a": 0.357, "polar_along_c": 0.66, "antipolar_along_c": 0.662}}, "gap_eV": {"r²SCAN+rVV10": 2.6, "HSE06": 3.61}}}}, "easiest_uniform_route": {"r²SCAN+rVV10": "by the tetragonal structure", "HSE06": "with the layers changing roles or by the tetragonal structure (within 2 meV)", "note": "r²SCAN+rVV10 counts the second band with the layers changing roles. The other methods have only the first bands."}, "lowest_free_path_found": {"search": "PET-MAD relaxed 14 paths, towards 3 reversed states. The one that was kept, by its r²SCAN+rVV10 top, began as the route by the tetragonal structure, taken as a moving front. It has 4 high summits in PET-MAD, of which r²SCAN+rVV10 refined 3. No path began from the second, lower band with the layers changing roles, which might have led to a lower one.", "barrier_meV_per_formula_unit": {"r²SCAN+rVV10": 9.0, "r²SCAN": 2.8, "PBEsol": 9.6, "LDA": 13.3}, "PET-MAD": {"deepest_well_on_the_way_under_both_polar_states_meV_per_formula_unit": 23}, "r²SCAN+rVV10": {"barrier_eV_per_cell": 0.29, "barrier_over_the_lowest_uniform_one": 0.36, "rows_of_oxygen_at_the_top": {"under a fifth of the way": 7, "on their way": 1, "over four fifths of the way": 0}}, "top": {"r²SCAN+rVV10": {"a_b_c_A": [5.346, 5.07, 5.118], "volume_per_cation_site_A3": 34.68, "by_element": {"Ba": {"coordination": 7.2, "bond_A": 2.526, "bader_charge_e": 1.55}, "Hf": {"coordination": 6.2, "bond_A": 2.119, "bader_charge_e": 2.73}, "W": {"coordination": 5.2, "bond_A": 1.893, "bader_charge_e": 3.12}, "O": {"coordination": 2.9, "bond_A": 2.095, "bader_charge_e": -1.34}}, "mean_anion_shifts_from_fluorite_A": {"tetragonal_along_a": 0.371, "polar_along_c": 0.192, "antipolar_along_c": 0.223}}, "gap_eV": {"r²SCAN+rVV10": 2.81, "HSE06": 3.86}}}, "changes": {"from": "HfO2, stress-free", "the barrier to uniform reversal by the tetragonal structure, in meV per formula unit": {"r²SCAN+rVV10": -60.4, "PBEsol": -54.8, "LDA": -48.2, "HSE06": -64.7, "methods_agree_on_the_sign": "yes among these, but there is no value in r²SCAN"}, "the barrier to uniform reversal with the layers changing roles, in meV per formula unit": {"r²SCAN+rVV10": -52.4, "HSE06": -38.3, "methods_agree_on_the_sign": "yes among these, but there is no value in PBEsol and LDA"}, "the barrier to uniform reversal across the cation planes, in meV per formula unit": {"r²SCAN+rVV10": -43.1, "r²SCAN": -42.3, "PBEsol": -44.7, "LDA": -38.6, "HSE06": -50.7, "methods_agree_on_the_sign": "yes"}, "the barrier on the lowest free path found, in meV per formula unit": {"r²SCAN+rVV10": -51.9, "r²SCAN": -62.6, "PBEsol": -50.4, "LDA": -46.4, "methods_agree_on_the_sign": "yes", "note": "The two paths lead to different reversed states, by different routes, which the methods can rank differently."}, "the polarisation that reverses by the tetragonal structure, in μC/cm²": {"r²SCAN+rVV10": -4.0, "PBEsol": -4.5, "LDA": -3.7, "methods_agree_on_the_sign": "yes among these, but there is no value in r²SCAN"}, "the polarisation that reverses across the cation planes, in μC/cm²": {"r²SCAN+rVV10": 5.7, "r²SCAN": 9.5, "PBEsol": 6.1, "LDA": 2.8, "methods_agree_on_the_sign": "yes"}}, "r²SCAN+rVV10_structure_at_the_top_by_the_tetragonal_structure": {"cell_A": [[10.609, 0.0, 0.0], [0.0, 10.225, 0.0], [0.0, 0.0, 10.174]], "fractional_positions": {"Ba": "0.0089 0.9996 0.0131; 0.5005 0.4934 0.5074", "Hf": "0.0033 0.0002 0.5148; 0.9913 0.2474 0.2660; 0.9991 0.2489 0.7575; 0.9962 0.5025 0.0076; 0.0012 0.4978 0.5139; 0.9968 0.7436 0.2640; 0.9910 0.7428 0.7576; 0.2380 0.0091 0.2612; 0.2413 0.0028 0.7566; 0.2643 0.2433 0.9982; 0.2618 0.2361 0.5122; 0.2358 0.5042 0.7694; 0.2694 0.7577 0.0284; 0.2556 0.7506 0.5076; 0.5101 0.0146 0.0157; 0.5049 0.9946 0.5081; 0.5118 0.2480 0.2641; 0.4922 0.2430 0.7621; 0.5008 0.5119 0.0118; 0.5197 0.7582 0.2583; 0.7431 0.0140 0.2600; 0.7505 0.9971 0.7653; 0.7597 0.2516 0.0033; 0.7614 0.2423 0.5226; 0.7383 0.5045 0.2554; 0.7436 0.4994 0.7623; 0.7642 0.7578 0.0136; 0.7648 0.7404 0.5013", "W": "0.2225 0.4948 0.2610; 0.4946 0.7487 0.7622", "O": "0.1577 0.1573 0.1507; 0.1020 0.1311 0.3879; 0.1460 0.1222 0.6294; 0.1325 0.1545 0.8727; 0.0699 0.4061 0.1722; 0.1588 0.3872 0.3948; 0.0958 0.3821 0.6473; 0.1589 0.3962 0.9149; 0.1609 0.6198 0.1416; 0.0986 0.6279 0.3901; 0.1517 0.6308 0.6368; 0.0899 0.6305 0.8862; 0.1274 0.8574 0.1733; 0.1668 0.8942 0.4197; 0.0820 0.8894 0.6664; 0.1877 0.8756 0.8973; 0.4033 0.1563 0.1277; 0.3551 0.0796 0.3971; 0.3995 0.1255 0.6302; 0.3653 0.1009 0.8856; 0.3170 0.4078 0.1446; 0.3867 0.3230 0.3859; 0.3359 0.3625 0.6625; 0.4145 0.3550 0.9119; 0.4191 0.6596 0.1245; 0.3254 0.6034 0.3589; 0.3939 0.6439 0.6628; 0.3431 0.6077 0.9008; 0.3604 0.9060 0.1403; 0.4226 0.8268 0.4179; 0.3393 0.8729 0.6489; 0.4295 0.8462 0.8992; 0.6436 0.1393 0.1338; 0.6010 0.1198 0.3843; 0.6497 0.1060 0.6303; 0.6064 0.1476 0.8910; 0.5662 0.4114 0.1720; 0.6742 0.3594 0.3855; 0.6168 0.3576 0.6722; 0.6625 0.4107 0.9255; 0.6553 0.6339 0.1241; 0.6286 0.6443 0.3725; 0.6543 0.6435 0.6515; 0.5873 0.6474 0.8806; 0.6031 0.8964 0.1536; 0.6638 0.8880 0.4074; 0.5753 0.8755 0.6699; 0.6611 0.9044 0.9154; 0.8757 0.1422 0.1507; 0.8536 0.1041 0.3971; 0.9035 0.1282 0.6337; 0.8494 0.1319 0.8704; 0.8344 0.3816 0.1430; 0.9183 0.3464 0.4185; 0.8511 0.3741 0.6534; 0.9128 0.3594 0.9031; 0.9058 0.6340 0.1305; 0.8594 0.5998 0.3859; 0.8979 0.6220 0.6335; 0.8433 0.6093 0.8933; 0.8453 0.8673 0.1657; 0.9217 0.8458 0.4131; 0.8329 0.8741 0.6381; 0.8865 0.8507 0.8798"}}, "notes_on_the_results": {"doubts": ["In r²SCAN, the reversed state of the route by the tetragonal structure relaxed to a structure nearer to the Pbcn phase. It ended 0.24 Å rms from the pure Pbcn phase, with 2 atoms over 0.7 Å from its sites, and 8% of the way to the monoclinic phase.", "In PBEsol the band with the layers changing roles settled on another way than in r²SCAN+rVV10, so its top (29.4 meV per formula unit) isn't counted as this route's barrier.", "In LDA the band with the layers changing roles settled on another way than in r²SCAN+rVV10, so its top (36.6 meV per formula unit) isn't counted as this route's barrier.", "In PET-MAD the free path passes through a structure 23 meV per formula unit below both polar states. The barrier that is given counts from the start, and the climb out of that structure is larger.", "The structure found as the free path's top lies no higher than an end of its path in HSE06 (-3.1 meV per formula unit), so it's no top there, and isn't given as a barrier.", "The free path's top lies at -0.16 eV a cell in PET-MAD and 0.29 in r²SCAN+rVV10, where an atom has moved 0.26 Å from the path. So the search is a poor guide here, and it wasn't tested that this saddle still joins the two states."]}, "run_times": ["tighter r²SCAN+rVV10 relaxations of the phases in our DFT code, 13 runs (96 atoms): 63 to 126 s each on 8 vCPUs (AMD EPYC 9755).", "one route's r²SCAN+rVV10 relaxations and elastic bands in our DFT code, with starts and steps from PET-MAD, 5 runs (96 atoms): 881 to 2,317 s each on 8 vCPUs (AMD EPYC 9755).", "a search for paths with PET-MAD, and its r²SCAN+rVV10 saddles in our DFT code, 2 runs (96 atoms): 1,137 to 3,344 s each on 16 vCPUs (AMD EPYC 9755, Intel Xeon 6975P-C).", "r²SCAN+rVV10 single points in our DFT code, with a search for lower electronic states and Bader charges (96 atoms): 2,282 s on 8 vCPUs (AMD EPYC 9755).", "the phases, bands and saddle relaxed again in r²SCAN, in our DFT code, with steps from PET-MAD (96 atoms): 3,340 s on 8 vCPUs (AMD EPYC 9755).", "tighter r²SCAN relaxations of the phases in our DFT code (96 atoms): 493 s on 8 vCPUs (AMD EPYC 9755).", "r²SCAN single points in our DFT code, with a search for lower electronic states (96 atoms): 1,132 s on 8 vCPUs (AMD EPYC 9755).", "the phases, bands and saddle relaxed again in PBEsol, in our DFT code, with steps from PET-MAD (96 atoms): 3,094 s on 8 vCPUs (AMD EPYC 9755).", "tighter PBEsol relaxations of the phases in our DFT code (96 atoms): 360 s on 8 vCPUs (AMD EPYC 9755).", "PBEsol single points in our DFT code, with a search for lower electronic states (96 atoms): 225 s on 8 vCPUs (AMD EPYC 9755).", "the phases, bands and saddle relaxed again in LDA, in our DFT code, with steps from PET-MAD (96 atoms): 4,114 s on 8 vCPUs (AMD EPYC 9755).", "tighter LDA relaxations of the phases in our DFT code (96 atoms): 333 s on 8 vCPUs (AMD EPYC 9755).", "LDA single points in our DFT code, with a search for lower electronic states (96 atoms): 221 s on 8 vCPUs (AMD EPYC 9755).", "HSE06 single points in our DFT code, with a search for lower electronic states, 3 runs (96 atoms): 83 to 105 s each on one H100.", "r²SCAN+rVV10 single points in our DFT code, with a search for lower electronic states and Berry phases (96 atoms): 2,871 s on 8 vCPUs (AMD EPYC 9755).", "r²SCAN single points in our DFT code, with a search for lower electronic states and Berry phases (96 atoms): 2,415 s on 8 vCPUs (AMD EPYC 9755).", "PBEsol single points in our DFT code, with a search for lower electronic states and Berry phases (96 atoms): 960 s on 8 vCPUs (AMD EPYC 9755).", "LDA single points in our DFT code, with a search for lower electronic states and Berry phases (96 atoms): 964 s on 8 vCPUs (AMD EPYC 9755).", "r²SCAN+rVV10 single points in our DFT code, with a search for lower electronic states, 2 runs (96 atoms): 207 to 383 s each on 8 vCPUs (AMD EPYC 9755)."]}